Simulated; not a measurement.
{"formula": "NbMnRuAl", "space_group": "F-43m", "property": "magnetic ground state among collinear orders", "method": {"name": "r²SCAN", "program": "dft", "known_error": "On metals of V to Ni other than oxides and halides in our tests, it told rightly whether a magnet has a net moment or is an antiferromagnet in 82 of 96, made strong magnets' net moments 14% too large on average, and gave moments to 13 of 22 that have no magnetic order. Its competing phases and elements may have used any of our builds. Put on one zero, their energies agreed within 0.13 meV per atom in nine of ten, but about one magnetic run in fifty ended in another state."}, "notes": ["The moments are spins alone, and a site's is that within a sphere whose radius is about 0.4 of its atom's shortest bond.", "Plain r²SCAN's moments in the antiferromagnetic metals that we tested were about right where the measured ones are large, but 1 to 2 μB too high where those are about 2 μB or less. Plain r²SCAN also gives moments, small or large, to many metals that have no magnetic order."], "caution": "Some of these results are doubtful; see the notes after them.", "structure": {"cell": {"a": 6.183}, "sites": [["Nb", "4a", 0, 0, 0], ["Mn", "4c", 0.25, 0.25, 0.25], ["Ru", "4d", 0.75, 0.75, 0.75], ["Al", "4b", 0.5, 0.5, 0.5]], "relaxed_in": "r²SCAN", "starting_structure": "a calculated one from the Open Quantum Materials Database"}, "values": {"magnetic_order": "antiferromagnetic", "kind_of_order_is_decided_in_this_method": true, "net_moment_μB_per_formula_unit": 0.0, "site_moments_μB": {"Mn": [3.43, -3.43], "Ru": [0.06, -0.06]}, "list_of_orders": [{"order": "the ground state's order (spins opposed in 2/3 of the Mn–Mn pairs at 4.37 Å)", "energy_meV_per_magnetic_atom": -250}, {"order": "spins opposed in half of the Mn–Mn pairs at 4.37 Å", "energy_meV_per_magnetic_atom": -195}, {"order": "parallel spins", "energy_meV_per_magnetic_atom": 0}]}, "ground_state": {"method": "r²SCAN", "program": "dft", "energy_above_hull_meV_per_atom": 63}, "notes_on_the_results": {"notes": ["By their coarse meshes of k-points, the list's energies can be several meV off.", "Spins are opposed in 2/3 of the Mn–Mn pairs at 4.37 Å and in none at 6.18 Å. The spins form alternating (100) layers, 3.1 Å apart.", "This is the lowest state found from 13 collinear starts. The list's distances and energies, per Mn, are from rougher runs with fewer k-points, on one structure close to the final one. With the two compared states relaxed and with the full k-points, this state lies 165 meV per Mn below parallel spins.", "In its magnetic order, a distortion strains the crystal by up to 0.8%, which is averaged out in the structure that is given."]}}